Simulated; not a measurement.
{"step": "CHCHCHCCH* → CHCHCH* + CHC*", "face": "TaSi₂(10-12)", "about": "Part of a network of reactions for the thermal atomic layer deposition of TaSi2 on itself. The slab was cut from the crystal at rev-vdW-DF2's lattice (a = 4.800, c = 6.586 Å), and is 7.6 Å thick, with its lowest 52% of atoms held and Si outermost. In rev-vdW-DF2 it had the lowest surface energy of 24 endings of 6 low-index faces that aren't polar, each in its smallest cell, at chemical potentials midway between those of the film's equilibria with its two neighbouring solids. In rev-vdW-DF2's tests of this slab with Cl, CO and an adatom, a finer k-mesh than the energies' moved an energy of adsorption by up to 0.009 eV (0.6%), a wider cell (where the site was the same) by 0.01 eV (0.7%), and more held layers by 0.06 eV (3.8%), where the percentages are of those energies' mean size.", "method": "Plane-wave PAW DFT in our DFT code. rev-vdW-DF2 made the structures and vibrations, from starts that learned potentials proposed, and r²SCAN+rVV10, optB88-vdW and RPBE are single points on those structures. optB88-vdW is close kin to rev-vdW-DF2, so their agreement shows little, and RPBE has no dispersion, so it binds large fragments too weakly. A star marks what is adsorbed. Each fragment is alone in its cell on a clean face, where a film that grows is crowded and rough. Energies are electronic, with no zero-point energy unless they say so. The slab is Ta27Si60, with its lowest 45 atoms held, in a cell of 1.53 nm² by 25 Å, with a dipole correction. Its k-mesh is 2×2 shifted for structures and 3×3 shifted for energies, which are extrapolated from a Gaussian smearing of 0.2 eV. Each energy had a search for lower electronic states. rev-vdW-DF2's also tested for a magnet, and the other methods have spin only where it found one. Wavenumbers are with the slab held still, so by the reduced mass the stretch of a bond to one of its atoms is too low, by up to about half where that atom is much the lighter. Reactants and products are each at their lowest found, and apart, from runs that aren't among those timed here. Atoms count as bonded within 1.22 times the sum of their covalent radii plus 0.1 Å, and hollows of different stacking aren't told apart.", "search": "The learned potential PET-MAD began 18 scans and 40 guesses with the bonds half made, and refined the lowest, which it also tried at 24 other places. Another learned potential climbed from 32 copies of the lowest tops. DFT tried 3 of the lowest paths, and a lower one may exist. Moves between sites and conformers are taken to be faster than the step. One calculator jumped between all these structures, which is the likely cause of any warning on its trajectory's energy.", "known_errors": ["Against 15 barriers of small molecules on Ru, Rh, Ir and NiAl, derived from measurements (three are those of functionals that match molecular beams, one of them RPBE), the mean absolute error was 0.41 eV (46% of the mean size) in rev-vdW-DF2, 0.50 (55%) in r²SCAN+rVV10, 0.35 (39%) in optB88-vdW and 0.16 (18%) in RPBE. On average rev-vdW-DF2 put the 7 from the gas 0.56 eV (77%) too low, the 5 splittings on the surface 0.29 eV (31%) too low and the 3 recombinations 0.28 eV (22%) too high. In rev-vdW-DF2, 29 differences between them of over 0.2 eV (0.87 on average) were 58% off, and 86% had the right sign. So rev-vdW-DF2 missed our pass mark (0.2 eV and 25%, with differences under 50% off and 85% right in sign). RPBE met it. Trends between faces are barely tested. No measured case had a halogen, a precursor or a large ligand, or was on Mo or a silicide.", "A random 162 steps were searched again on PET-MAD alone, about three times as hard and from another seed. In rev-vdW-DF2 its top was over 0.1 eV lower (about 14% of a typical barrier) in 24, and that much higher in 11. Only 10 of the lower ones were converged saddles that lead to the products, and those were at most 0.5 eV lower.", "As a test of the program alone, VASP made r²SCAN+rVV10 single points on the same structures for 1099 steps of smaller fragments without spin. Its barriers differed from our DFT code's by a mean 0.004 eV (0.6% of their mean size), and by at most 0.03."], "outcome": "The top is a saddle that was converged on DFT's forces, with a negative curvature along its mode. DFT relaxations from its two sides gave the structures before and after it. Those could stop at 0.05 eV/Å, so either may be a shelf and no true minimum.", "top_above_the_reactants_eV": {"rev-vdW-DF2": 1.29, "r²SCAN+rVV10": 1.35, "optB88-vdW": 1.33, "RPBE": 1.34, "range": "0.06 eV, 5% of their mean size (0.06 eV without RPBE)"}, "reaction_energy_eV": {"rev-vdW-DF2": -0.77, "r²SCAN+rVV10": -1.02, "optB88-vdW": -0.75, "RPBE": -0.69, "range": "0.33 eV, 41% of their mean size (0.27 eV without RPBE)", "signs": "agree"}, "rates": {"about": "By transition-state theory, at kT/h over the highest in free energy of the top and the two sides, with no tunnelling, diffusion or count of equivalent paths. Where two fragments meet, a constant is per site, and is to be multiplied by both coverages. The adsorbate's atoms vibrate harmonically on a rigid slab, with imaginary modes and those under 50 cm⁻¹ raised to that, which understates the entropy of what is loosely bound.", "°C": [200, 300, 400], "forward": {"rev-vdW-DF2_zero_point_change_to_the_top_eV": -0.1, "rev-vdW-DF2_prefactor_over_the_top_at_300_°C_per_s": "8.6e+12", "log10_rate_constant_per_s": {"rev-vdW-DF2": [0.2, 2.5, 4.1], "r²SCAN+rVV10": [-0.5, 1.9, 3.6], "optB88-vdW": [-0.3, 2.1, 3.8], "RPBE": [-0.4, 2.0, 3.7], "range": [0.7, 0.6, 0.5], "range_without_RPBE": [0.7, 0.6, 0.5]}}, "backward": {"rev-vdW-DF2_zero_point_change_to_the_top_eV": -0.09, "rev-vdW-DF2_prefactor_over_the_top_at_300_°C_per_s": "1.8e+13", "log10_rate_constant_per_s": {"rev-vdW-DF2": [-7.8, -4.1, -1.4], "r²SCAN+rVV10": [-11.2, -6.9, -3.8], "optB88-vdW": [-8.0, -4.2, -1.5], "RPBE": [-7.5, -3.8, -1.2], "range": [3.7, 3.1, 2.6], "range_without_RPBE": [3.4, 2.8, 2.4]}}}, "in_rev-vdW-DF2": {"apart": {"CHCHCHCCH*": "C to 1 Si and 1 Ta (×3)", "CHCHCH*": "C to 1 Si and 1 Ta (×2); C to 1 Ta", "CHC*": "C to 2 Si and 1 Ta; C to 1 Si and 1 Ta"}, "along_the_path": {"before": {"eV_against_the_top_on_the_structures_mesh": -1.12, "parting_C3–C4_Å": 1.48, "bonded": "C to 1 Si and 1 Ta (×2); C to 2 Ta"}, "top": {"eV_against_the_top_on_the_structures_mesh": 0.0, "parting_C3–C4_Å": 2.25, "bonded": "C to 1 Si and 1 Ta (×2); C to 1 Si and 2 Ta; C to 1 Si"}, "after": {"eV_against_the_top_on_the_structures_mesh": -0.47, "parting_C3–C4_Å": 3.3, "bonded": "C to 1 Si and 1 Ta (×2); C to 2 Ta; C to 1 Si"}}, "at_the_top": {"bonds_to_the_slab_Å": {"C1–Si(s)": [1.92], "C1–Ta(s)": [2.32], "C3–Ta(s)": [2.15, 2.31], "C3–Si(s)": [2.39], "C4–Si(s)": [1.9], "C8–Si(s)": [1.89], "C8–Ta(s)": [2.37]}, "own_bonds_Å": {"C1–H2": 1.09, "C1–C3": 1.39, "C4–H5": 1.1, "C4–C6": 1.38, "C6–H7": 1.1, "C6–C8": 1.44, "C8–H9": 1.1}, "bader_charge_e": -2.89, "bader_charges_e": {"C1": -0.83, "H2": 0.08, "C3": -0.6, "C4": -0.69, "H5": 0.04, "C6": 0.01, "H7": 0.04, "C8": -0.95, "H9": 0.02}, "work_function_eV": {"clean": 4.94, "with_it": 4.47}, "d_band_centre_of_the_bonded_atoms_when_clean_eV": 0.62, "largest_move_of_a_slab_atom_Å": 0.22, "wavenumbers_cm-1": "376i 189 210 285 304 358 382 444 465 505 565 645 662 742 770 900 1011 1019 1088 1191 1240 1271 1413 2959 2992 3034 3063", "structure_Å": "C1 0.00 0.00 1.06; H2 0.36 -0.30 2.05; C3 0.14 1.29 0.55; C4 1.57 2.48 1.80; H5 2.04 2.03 2.69; C6 0.67 3.51 1.96; H7 0.44 3.86 2.98; C8 -0.05 4.12 0.86; H9 -0.99 4.60 1.18; Ta(s) 1.32 -0.14 -0.85; Si(s) -1.07 -1.22 0.03; Ta(s) -0.16 2.71 -1.03; Si(s) 2.30 2.20 0.08; Si(s) 0.80 5.33 -0.33"}}, "run_times": ["a search for a fragment's poses with the learned potential PET-MAD (96 atoms): 1,014 s on 16 vCPUs (Intel Xeon).", "a search for a step's saddles with the learned potential PET-MAD (96 atoms): 838 s on 16 vCPUs (Intel Xeon).", "rev-vdW-DF2 search for a saddle and its ends in our DFT code, with the learned potential PET-MAD choosing the steps (96 atoms): 835 s on 16 vCPUs (AMD EPYC).", "rev-vdW-DF2 relaxation of a slab in our DFT code (87 atoms): 36 s on 16 vCPUs (AMD EPYC).", "rev-vdW-DF2 single point on a slab in our DFT code, with a search for lower electronic states, 3 runs (87 to 96 atoms): 24 to 328 s each on 16 vCPUs (AMD EPYC).", "r²SCAN+rVV10 single point on a slab in our DFT code, with a search for lower electronic states, 2 runs (87 to 96 atoms): 135 to 221 s each on 16 vCPUs (AMD EPYC).", "optB88-vdW single point on a slab in our DFT code, with a search for lower electronic states, 2 runs (87 to 96 atoms): 43 to 99 s each on 16 vCPUs (AMD EPYC).", "RPBE single point on a slab in our DFT code, with a search for lower electronic states, 2 runs (87 to 96 atoms): 48 to 71 s each on 16 vCPUs (AMD EPYC).", "searches for saddles and their ends with a learned potential, and not DFT (96 atoms): 25 s on one shared H100.", "rev-vdW-DF2 force constants of an adsorbate by finite differences in our DFT code, 2 runs (96 atoms): 698 to 1,074 s each on 16 vCPUs (Intel Xeon)."]}